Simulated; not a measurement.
{"formula": "BaTb2PdO5", "space_group": "P4/mbm", "property": "relaxed structure and formation energy", "method": {"name": "r²SCAN", "program": "our DFT code", "known_error": "On compounds of trivalent lanthanides with 4f in the core in our tests, it missed measured volumes by 1.5% and five formation enthalpies by 0.1 eV per atom on average. Its competing phases and elements may have used one too. Put on one zero, their energies agreed within 0.13 meV per atom in nine of ten, but about one magnetic run in fifty ended in another state."}, "notes": ["A learned potential took the relaxation's first steps, and DFT finished it. No distortion of lower symmetry was looked for, except any that an order of spins or orbitals brings, so the crystal may be unstable against one.", "The hull is built from a list of measured and predicted phases of these elements, in the same method. Most of those were relaxed by a learned potential and then loosely by DFT, which in a few left the potential's cell as it was.", "A label such as O1 counts that element's sites, in the structure's order.", "Our list of phases has no other structure of this formula, so none was compared.", "Tb is calculated as trivalent, with its 4f electrons held in the core, so their moment and levels are left out. Its PAW file is pslibrary's, regenerated with an added f projector that was set by agreement with VASP.", "The gap in r²SCAN is usually too narrow, but the 4f levels that are left out, above all Pr's and Tb's, can really lie inside a wide gap, and make the real one narrower still."], "structure": {"cell": {"a": 6.547, "c": 5.864}, "sites": [["Ba", "2a", 0, 0, 0], ["Tb", "4h", 0.1729, 0.6729, 0.5], ["Pd", "2d", 0, 0.5, 0], ["O", "2b", 0, 0, 0.5], ["O", "8k", 0.3592, 0.8592, 0.2577]], "relaxed_in": "r²SCAN", "before_relaxation": {"source": "a measured one from the Crystallography Open Database", "space_group": "P4/mbm", "cell": {"a": 6.575, "c": 5.856}, "sites": [["Ba", "2a", 0, 0, 0], ["Tb", "4h", 0.1729, 0.6729, 0.5], ["Pd", "2d", 0, 0.5, 0], ["O", "2b", 0, 0, 0.5], ["O", "8k", 0.362, 0.862, 0.252]]}}, "values": {"formation_energy_eV_per_atom": -2.972, "energy_above_hull_meV_per_atom": 0, "band_gap_eV": 2.55, "gap_is_direct": false, "least_direct_gap_eV": 2.65, "density_g_per_cm3": 8.48, "volume_Å3_per_atom": 13.96, "magnetic_order_without_4f_moments": "none", "dimensions_of_bonding": 3, "is_polar": false, "nearest_neighbours_Å": {"Pd–O": 2.0, "Tb–O": 2.23, "Ba–O": 2.93}, "neighbours": {"Ba": "10 O (2 at 2.93 and 8 at 2.94 Å)", "Tb": "8 O (2 at 2.23, 2 at 2.42 and 4 at 2.51 Å)", "Pd": "4 O at 2.00 Å [PdO₄ square, angles 82 to 98°]", "O1": "4 Tb at 2.42 Å and 2 Ba at 2.93 Å", "O2": "1 Pd at 2.00 Å, 3 Tb (1 at 2.23 and 2 at 2.51 Å) and 2 Ba at 2.94 Å"}, "shortest_distances_of_other_pairs_Å": {"Tb–Tb": 3.2, "Ba–Pd": 3.27, "Tb–Pd": 3.34, "Ba–Tb": 3.8}, "lowest_mixture_of_other_formulas": [{"formula": "Tb2O3", "space_group": "Ia-3", "share_of_atoms": 0.556, "formation_energy_eV_per_atom": -3.864, "structure_is_from": "the Materials Project"}, {"formula": "BaPdO2", "space_group": "Pnma", "share_of_atoms": 0.444, "formation_energy_eV_per_atom": -1.825, "structure_is_from": "our own calculations"}], "energy_above_that_mixture_meV_per_atom": -14}, "measured": ["Measured at an unlisted temperature: a = 6.575 Å and c = 5.856 Å (Schiffler and Müller-Buschbaum, Journal of the Less Common Metals, 1987; COD 2002394). The relaxed volume is 0.7% smaller. In the measured cell, the relaxed fractional coordinates put every atom within 0.05 Å of its measured place.", "Measured: volume 14.06 Å³/atom (diffraction)."], "notes_on_the_results": {"notes": ["The formation energy is relative to bcc Ba, hcp Tb (with weak ferromagnetic 5d moments in r²SCAN; another order or stacking of that metal may lie slightly lower), fcc Pd (ferromagnetic in r²SCAN, unlike the real metal; the moments lower it by about 10 meV per atom) and O₂ molecules.", "The relaxed crystal is itself among the listed phases, one from the Materials Project, and the Materials Project or the COD lists a sample in its space group.", "Formation energies here have false steps from one lanthanide to the next. In our tests against measurement, and relative to La₂O₃, the sesquioxides in plain r²SCAN are bound too weakly by 0.4 eV for each Pr, 0.25 for Nd and 0.1 for Sm, and too strongly for Tb to Tm. The steps are smaller in alloys. The energy above the hull mostly cancels these steps. These calculations overstate the lanthanides' contraction. In our r²SCAN tests against measured cells, insulators' volumes were typically 2% too large with Pr or Nd and 1 to 2% too small with Dy to Tm, against 0.5% too large with Y, La or Lu.", "No moments survive from a start with parallel spins.", "The band gap is indirect, from Z to a point near k = (0.32, 0.24, 0.5). The least direct gap lies at a point near k = (0.2, 0.2, 0.42). Here k is in the reciprocal axes of the conventional cell."]}, "run_times": {"relaxation_and_ground_state": ["The learned potential PET-OMat, first guess at the structure, which DFT may not use (18 atoms): 7 s on 4 vCPUs (AMD EPYC).", "Our DFT code, r²SCAN single point, 2 runs (18 atoms): 16 s (36 k-points, spin-polarised) and 21 s (144 k-points) on 4 vCPUs (AMD EPYC).", "Our DFT code, r²SCAN relaxation (18 atoms, 36 k-points, 5 steps): 13 s on 4 vCPUs (AMD EPYC).", "Our DFT code, r²SCAN single point with band energies, 3 runs (18 atoms, 36 k-points): from 12 s (bands at 27 k-points) to 22 s (bands at 47 k-points) on 4 vCPUs (AMD EPYC), summing to 47 s.", "Together these used 6.9 vCPU-minutes."]}}